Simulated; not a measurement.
{"formula": "WOF3", "space_group": "P2_12_12_1", "property": "phonon spectrum", "method": {"name": "harmonic phonons by finite displacements in r²SCAN+U", "program": "The DFT code for the forces and phonopy 4.13 for the dynamical matrices, with our own scripts for the force constants, their interpolation and the sums", "known_error": "In our tests of r²SCAN on magnetic insulators, mostly with a U, the highest optical frequency at Γ, without any longitudinal shift, was typically 1% from the measured one and at worst 35% (17 crystals), and the entropy, which lacks the spins' part, up to 22% too low (4). Those tests had phonopy's usual interpolation, and not this one, which hasn't been tested against measurement. It's least sure for the softest sound waves, which it can make too stiff or too soft, and so for the displacements, above all in layers, chains or molecules."}, "notes": ["The force constants are from frozen waves at 8 distinct wavevectors, on a superlattice that is at least 10 Å across.", "The LO–TO splitting is from Born charges and ε∞ found by perturbation theory with PBEsol+U, on the crystal as relaxed in PBEsol+U, with a U of 6.2 eV on W, so the longitudinal modes and the highest frequency are less sure than the rest.", "The optical frequencies at Γ are without the shift of the longitudinal modes.", "The sums over the modes are given whether or not the crystal survives to each temperature, and leave out anharmonicity, thermal expansion and the spins' part.", "An instability between the calculated wavevectors could be missed, as could a weak one to a uniform strain.", "The Debye temperature is that of a Debye spectrum with the same mean frequency, and can lie far from the usual one, which rests on the sound waves.", "Wavevectors q are in the reciprocal axes of the conventional cell.", "The values leave out spin–orbit coupling.", "The remaining notes are on the crystal's structure and ground state.", "The gap in r²SCAN+U may be too narrow, but a U on Mo or W can also open a gap in a crystal that is really a metal.", "The magnetic orders were compared without spin–orbit coupling, which is strong on W, and can change which is lowest.", "r²SCAN+U can choose the wrong magnetic order, or give one to a crystal that really has none.", "A U can give moments to a compound with one d electron that really has none, as it does the metal SrVO₃, and VO₂, whose ions really pair."], "structure": {"cell": {"a": 5.103, "b": 5.556, "c": 9.226}, "sites": [["W", "4a", 0.1521, 0.1273, 0.1424], ["O", "4a", 0.0152, 0.3785, 0.2418], ["F", "4a", 0.0287, 0.898, 0.7407], ["F", "4a", 0.1714, 0.6447, 0.4978], ["F", "4a", 0.2606, 0.8948, 0.0098]], "relaxed_in": "r²SCAN+U (U = 3 eV on W)", "starting_structure": "a calculated one from the Alexandria database"}, "values": {"has_imaginary_modes": false, "highest_frequency_cm-1": 938, "optical_frequencies_at_gamma_cm-1": [38, 73, 90, 103, 105, 106, 111, 122, 133, 133, 146, 147, 155, 172, 178, 191, 193, 198, 209, 218, 218, 228, 229, 232, 241, 246, 252, 262, 273, 275, 278, 282, 303, 305, 317, 338, 340, 351, 362, 370, 375, 467, 467, 469, 515, 624, 640, 641, 646, 661, 664, 674, 693, 745, 748, 913, 919], "highest_longitudinal_frequency_at_gamma_cm-1": 938, "frequencies_at_zone_boundary_cm-1": {"q = (0, 0, 1/2)": [33, 33, 40, 40, 68, 68, 101, 101, 116, 116, 123, 123, 142, 142, 155, 155, 176, 176, 190, 190, 204, 204, 221, 221, 232, 232, 235, 235, 257, 257, 265, 265, 276, 276, 291, 291, 324, 324, 333, 333, 361, 361, 375, 375, 467, 467, 521, 521, 640, 640, 649, 649, 673, 673, 691, 691, 747, 747, 922, 922], "q = (0, 1/2, 1/2)": [46, 46, 51, 51, 100, 100, 101, 101, 126, 126, 133, 133, 156, 156, 157, 157, 177, 177, 184, 184, 209, 209, 214, 214, 234, 234, 236, 236, 250, 250, 271, 271, 294, 294, 296, 296, 330, 330, 331, 331, 350, 350, 356, 356, 467, 467, 481, 481, 625, 625, 647, 647, 657, 657, 677, 677, 874, 874, 880, 880], "q = (0, 1/2, 0)": [49, 49, 64, 64, 85, 85, 104, 104, 114, 114, 141, 141, 154, 154, 160, 160, 174, 174, 189, 189, 206, 206, 226, 226, 227, 227, 239, 239, 247, 247, 271, 271, 283, 283, 302, 302, 330, 330, 338, 338, 344, 344, 357, 357, 466, 466, 485, 485, 625, 625, 647, 647, 657, 657, 677, 677, 869, 869, 885, 885], "q = (1/2, 0, 1/2)": [52, 52, 56, 56, 90, 90, 93, 93, 110, 110, 126, 126, 136, 136, 151, 151, 171, 171, 171, 171, 212, 212, 223, 223, 229, 229, 237, 237, 246, 246, 261, 261, 281, 281, 302, 302, 311, 311, 340, 340, 361, 361, 376, 376, 469, 469, 489, 489, 634, 634, 641, 641, 678, 678, 700, 700, 747, 747, 918, 918], "q = (1/2, 0, 0)": [53, 53, 72, 72, 77, 77, 100, 100, 102, 102, 122, 122, 136, 136, 159, 159, 167, 167, 178, 178, 208, 208, 220, 220, 227, 227, 238, 238, 245, 245, 267, 267, 279, 279, 298, 298, 325, 325, 332, 332, 363, 363, 375, 375, 467, 467, 494, 494, 630, 630, 644, 644, 677, 677, 702, 702, 747, 747, 918, 918], "q = (1/2, 1/2, 0)": [53, 53, 66, 66, 91, 91, 100, 100, 118, 118, 126, 126, 148, 148, 166, 166, 178, 178, 180, 180, 207, 207, 210, 210, 233, 233, 242, 242, 258, 258, 261, 261, 287, 287, 303, 303, 334, 334, 336, 336, 352, 352, 354, 354, 467, 467, 478, 478, 632, 632, 641, 641, 669, 669, 669, 669, 868, 868, 874, 874], "q = (1/2, 1/2, 1/2)": [66, 66, 66, 66, 93, 93, 93, 93, 121, 121, 121, 121, 160, 160, 160, 160, 175, 175, 175, 175, 211, 211, 211, 211, 235, 235, 235, 235, 262, 262, 262, 262, 293, 293, 293, 293, 337, 337, 337, 337, 352, 352, 352, 352, 474, 474, 474, 474, 636, 636, 636, 636, 669, 669, 669, 669, 871, 871, 871, 871]}, "dispersion_cm-1": {"(ζ, 0, 0)": {"ζ = 0": [0, 0, 0, 38, 73, 90, 103, 106, 108, 111, 124, 133, 133, 146, 147, 155, 172, 178, 191, 193, 198, 209, 218, 225, 228, 229, 239, 241, 246, 252, 262, 273, 275, 278, 282, 305, 313, 317, 338, 340, 351, 366, 375, 379, 467, 469, 515, 520, 624, 640, 646, 661, 664, 674, 693, 696, 745, 748, 913, 931], "ζ = 1/4*": [32, 38, 40, 53, 81, 84, 98, 109, 110, 111, 117, 126, 140, 142, 152, 154, 169, 176, 185, 185, 200, 205, 222, 224, 228, 231, 236, 242, 245, 252, 265, 267, 268, 282, 293, 300, 318, 322, 334, 337, 355, 366, 374, 378, 467, 469, 504, 509, 626, 636, 642, 655, 671, 676, 696, 699, 745, 747, 914, 926], "ζ = 1/2": [53, 53, 72, 72, 77, 77, 100, 100, 102, 102, 122, 122, 136, 136, 159, 159, 167, 167, 178, 178, 208, 208, 220, 220, 227, 227, 238, 238, 245, 245, 267, 267, 279, 279, 298, 298, 325, 325, 332, 332, 363, 363, 375, 375, 467, 467, 494, 494, 630, 630, 644, 644, 677, 677, 702, 702, 747, 747, 918, 918]}, "(0, ζ, 0)": {"ζ = 0": [0, 0, 0, 38, 73, 90, 104, 105, 106, 113, 122, 133, 133, 146, 148, 155, 178, 181, 191, 197, 198, 209, 218, 218, 229, 232, 241, 243, 246, 262, 271, 274, 275, 278, 282, 303, 314, 317, 338, 342, 351, 362, 370, 375, 467, 467, 469, 546, 624, 640, 641, 646, 661, 664, 674, 705, 748, 881, 913, 919], "ζ = 1/4*": [29, 33, 50, 61, 78, 95, 101, 103, 109, 120, 126, 135, 141, 149, 158, 169, 172, 175, 186, 196, 201, 211, 213, 224, 231, 234, 235, 242, 245, 264, 266, 273, 275, 285, 296, 297, 313, 323, 338, 346, 347, 357, 359, 369, 463, 469, 474, 521, 623, 634, 643, 647, 654, 667, 667, 688, 805, 880, 902, 906], "ζ = 1/2": [49, 49, 64, 64, 85, 85, 104, 104, 114, 114, 141, 141, 154, 154, 160, 160, 174, 174, 189, 189, 206, 206, 226, 226, 227, 227, 239, 239, 247, 247, 271, 271, 283, 283, 302, 302, 330, 330, 338, 338, 344, 344, 357, 357, 466, 466, 485, 485, 625, 625, 647, 647, 657, 657, 677, 677, 869, 869, 885, 885]}, "(0, 0, ζ)": {"ζ = 0": [0, 0, 0, 38, 73, 93, 103, 105, 106, 111, 122, 133, 139, 147, 149, 155, 172, 178, 191, 193, 199, 209, 218, 228, 228, 229, 232, 241, 252, 253, 262, 273, 275, 282, 286, 303, 305, 324, 338, 340, 362, 362, 370, 381, 467, 467, 515, 528, 640, 641, 643, 661, 664, 674, 689, 693, 745, 748, 919, 938], "ζ = 1/4*": [20, 22, 30, 37, 67, 89, 96, 105, 110, 117, 120, 132, 136, 146, 149, 163, 164, 183, 188, 196, 196, 208, 219, 225, 230, 231, 233, 239, 253, 257, 261, 272, 274, 279, 288, 296, 315, 325, 335, 337, 362, 362, 371, 379, 467, 467, 517, 526, 639, 641, 644, 655, 669, 674, 689, 692, 746, 747, 919, 932], "ζ = 1/2": [33, 33, 40, 40, 68, 68, 101, 101, 116, 116, 123, 123, 142, 142, 155, 155, 176, 176, 190, 190, 204, 204, 221, 221, 232, 232, 235, 235, 257, 257, 265, 265, 276, 276, 291, 291, 324, 324, 333, 333, 361, 361, 375, 375, 467, 467, 521, 521, 640, 640, 649, 649, 673, 673, 691, 691, 747, 747, 922, 922]}}, "density_of_states": {"bin_width_cm-1": 50, "percent_of_modes": [3, 9, 11, 11, 14, 11, 9, 6, 0, 6, 1, 0, 6, 7, 0, 1, 1, 2, 2]}, "mean_frequency_cm-1": 329, "mean_frequency_by_element_cm-1": {"W": 194, "O": 470, "F": 327}, "debye_temperature_of_the_mean_frequency_K": 631, "widest_gap_cm-1": 82, "branch_groups": [{"branches": 44, "range_cm-1": [0, 381], "kinetic_energy_percent": {"F": 57, "W": 25, "O": 18}}, {"branches": 4, "range_cm-1": [463, 546], "kinetic_energy_percent": {"F": 93}}, {"branches": 8, "range_cm-1": [622, 705], "kinetic_energy_percent": {"F": 88}}, {"branches": 4, "range_cm-1": [745, 938], "kinetic_energy_percent": {"O": 90}}], "zero_point_energy_meV_per_atom": 61.2, "vibrational_free_energy_meV_per_atom": {"50 K": 61, "100 K": 59, "200 K": 47, "298 K": 27, "600 K": -71, "1000 K": -256}, "vibrational_entropy_J_per_K_mol_atoms": {"50 K": 2.1, "100 K": 6.7, "200 K": 15.8, "298 K": 23.0, "600 K": 38.2, "1000 K": 50.4}, "isochoric_heat_capacity_J_per_K_mol_atoms": {"50 K": 4.0, "100 K": 9.7, "200 K": 16.4, "298 K": 19.7, "600 K": 23.2, "1000 K": 24.3}, "isochoric_specific_heat_at_298_K_J_per_g_K": 0.383, "mean_on_site_force_constant_N_per_m": {"W": 701, "O": 277, "F": 165}, "rms_displacement_along_one_axis_at_298_K_Å": {"W": 0.077, "O": 0.098, "F": 0.12}, "rms_displacement_along_one_axis_at_0_K_Å": {"W": 0.03, "O": 0.058, "F": 0.065}, "rms_displacement_by_axis_at_298_K_Å": {"W": {"a": 0.082, "b": 0.074, "c": 0.076}, "O": {"a": 0.105, "b": 0.09, "c": 0.099}, "F": {"a": 0.122, "b": 0.12, "c": 0.118}}}, "ground_state": {"method": "r²SCAN+U", "program": "dft", "energy_above_hull_meV_per_atom": 0, "magnetic_order": "antiferromagnetic"}, "notes_on_the_results": {"notes": ["For the interpolation, each force constant, apart from the dipoles' part, which is summed by Ewald's method, is shared among its pair's periodic images, with weights that fall as the seventh power of their distance, and the shares are then adjusted to meet Born and Huang's conditions of rotational invariance and zero stress. That leaves the modes at the superlattice's own wavevectors as they were calculated.", "The zone's boundary is listed only where a wave doubles the cell. The softest mode there has 66% of its kinetic energy on W and 27% on F. F moves furthest.", "The forces are those of its calculated antiferromagnetic order at 0 K.", "The dispersion's lines are in the reciprocal axes of the conventional cell, and run from Γ up to the wave that doubles the primitive cell. A point with * is interpolated, which is least sure for the lowest branches, and can make a real mode imaginary, or an imaginary one real. At ζ = 0 the longitudinal modes have their shift for that direction."]}, "run_times": {"this_property": ["r²SCAN+U single point, 136 runs (spin-polarised): from 23 s (20 atoms, 128 k-points) to 1.9 min (40 atoms, 64 k-points) on 16 vCPUs (AMD EPYC), summing to 2.6 h.", "PBEsol+U single point, 4 runs (20 atoms, spin-polarised): from 11 s (18 k-points, light settings) to 20 s (36 k-points) on 4 vCPUs (AMD EPYC), summing to 61 s.", "PBEsol+U single point (20 atoms, 150 k-points, spin-polarised): 26 s on 16 vCPUs (AMD EPYC).", "PBEsol+U search for the lowest filling of the orbitals, 2 runs (20 atoms, spin-polarised, light settings): 9 s (8 k-points) and 63 s (12 k-points) on 4 vCPUs (AMD EPYC).", "PBEsol+U relaxation, 2 runs (20 atoms, 36 k-points, spin-polarised): 11 s (2 steps) and 41 s (15 steps) on 16 vCPUs (AMD EPYC).", "PBEsol+U single point with band energies, 2 runs (20 atoms, 150 k-points, spin-polarised): 25 s (bands at 34 k-points) and 41 s (bands at 92 k-points) on 16 vCPUs (AMD EPYC).", "PBEsol+U DFPT permittivity and Born charges with their ground state (20 atoms, 75 k-points, further k-points of its own for the field's response, spin-polarised): 50 s on 16 vCPUs (AMD EPYC).", "phonopy, phonon spectrum and thermal properties from given force constants (20 atoms): 5 s on 4 vCPUs (AMD EPYC).", "phonopy, phonon spectrum and thermal properties from given force constants (20 atoms): 32 s on 1 vCPU (Intel Xeon).", "phonopy, phonon density of states from given force constants (20 atoms): 7 s on 1 vCPU (Intel Xeon).", "phonopy, phonon dispersion from given force constants (20 atoms): 1 s on 1 vCPU (Intel Xeon).", "Together these used 42 vCPU-hours."]}}